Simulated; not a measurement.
{"formula": "RhTaO4", "space_group": "P2/c", "property": "refractive index and optical absorption", "method": {"name": "r²SCAN by independent particles, moved to HSE06's gap, without excitons, local fields, phonons or spin–orbit coupling", "program": "dft"}, "notes": ["The onsets share the error of HSE06's gap. In our tests on 13 compounds of Ru, Rh or Os without moments, to which it gave under 2.3 eV, HSE06's gap was always wider than the measured one, by 0.35 eV on average.", "Coordinates of k are in the reciprocal axes of the conventional cell."], "caution": "Some of these results are doubtful; see the notes after them.", "values": {"refractive_index_at_long_wavelengths": 2.5, "electronic_permittivity": 6.27, "refractive_index_at_589_nm": 2.66, "refractive_index_at_589_nm_by_polarisation": {"along b": 2.62, "at 20° from a": 2.65, "at 21° from c": 2.7}, "birefringence_at_long_wavelengths": 0.06, "birefringence_at_589_nm": 0.076, "abbe_number": null, "onset_of_direct_absorption_at_1_per_μm_eV": 2.85, "onset_above_band_gap_eV": 0.54, "onset_of_direct_absorption_at_10_per_μm_eV": 3.09, "direct_absorption_at_589_nm_per_μm": 0, "efficiency_of_an_ideal_solar_cell_0.5_μm_thick_by_direct_absorption_percent": 5.5}, "structure": {"cell": {"a": 4.543, "b": 5.688, "c": 5.122, "beta": 90.3}, "sites": [["Rh", "2e", 0, 0.1445, 0.25], ["Ta", "2f", 0.5, 0.6653, 0.25], ["O", "4g", 0.2339, 0.1166, 0.9145], ["O", "4g", 0.2741, 0.3896, 0.4244]], "relaxed_in": "r²SCAN", "starting_structure": "a calculated one from the Open Quantum Materials Database"}, "ground_state": {"method": "r²SCAN", "program": "dft", "energy_above_hull_meV_per_atom": 35, "magnetic_order": "none"}, "notes_on_the_results": {"notes": ["The shift to HSE06's gap, of 1.37 eV, is probably set by d or f levels. It would then be false for the other transitions, and this spectrum far from the real one.", "Every transition is moved up by 1.37 eV, which makes the least direct gap 2.54 eV, as in HSE06. The band gap in HSE06 is 2.31 eV, and without phonons nothing is absorbed between the two.", "The transition across r²SCAN's least direct gap, at the zone-boundary point k = (0.5, 0.5, 0), is forbidden or nearly so: its Kane energy 2|p|²/m is under 0.01 eV. The first transition at that point whose mean Kane energy is 1 eV or more lies 3.02 eV higher.", "Direct absorption that is under 1 per μm, but can still matter in a thick piece, begins at the least direct gap of 2.54 eV.", "Some polarisation reaches 1 per μm at 2.82 eV, and at 2.90 eV all of them do, a spread of 0.08 eV. The first polarisation lies at 12° from c and the last at 7° from a, 86° apart.", "Up to 10 eV, the mean ε₂, smoothed by 0.1 eV, has peaks of 4.3 at 3.8 eV and 8.0 at 5.7 eV.", "The mean index rises by 0.1612 from 656 to 486 nm, for an Abbe number of 10.3, which doesn't count, since the crystal absorbs at or near those wavelengths.", "Sunlight (AM1.5G) offers 8.8 mA/cm² above the band gap of 2.31 eV, of which a film 500 nm thick on a mirror, with no reflection at its front, absorbs 3.0 by direct transitions. With only the radiative loss of a perfect absorber with that gap, a film's efficiency would be 5.5%. That is as uncertain as the absorption near the edge.", "The shift exceeds the gap that it corrects, so the strength of the absorption near the edge is uncertain.", "The remaining notes are on the crystal's structure and ground state.", "The crystal lies 35 meV per atom above another structure of this formula, one from our own calculations in space group P-42_1m.", "In our tests on compounds of Rh, Ir, Pd, Pt or Au with oxygen or a halogen, so narrow a gap in r²SCAN was typically 45 to 65% narrower than HSE06's, which may itself be too wide."], "on_the_method": {"known_error": "In our test on pyrite, in which so large a shift was set by d levels, this method put the edge of absorption over 1 eV too high."}}, "run_times": {"this_property": ["HSE06 single point with band energies (12 atoms, 108 k-points, bands at 4 k-points): 20 s on 16 vCPUs (AMD EPYC).", "r²SCAN single point with independent-particle optics (12 atoms, 240 k-points, 120-point k-mesh for the optics, 106 bands, k·p interpolation between the k-points): 54 s on 4 vCPUs (AMD EPYC).", "r²SCAN single point with independent-particle optics (12 atoms, 240 k-points, 1 k-point for the optics, 36 empty bands): 21 s on 4 vCPUs (AMD EPYC).", "Together these used 10 vCPU-minutes."]}}